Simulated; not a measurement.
{"formula": "K3U3VSe8", "space_group": "R-3m", "property": "orbital make-up of the electronic states", "method": {"name": "r²SCAN+rVV10, with Löwdin's projections of the states", "program": "our DFT code", "known_error": "In our tests on 61 crystals, our DFT code and VASP agreed within 0.05 eV on a centre and 1 point on a share nine times in ten, but another choice of orbitals often changes a share by 10 to 60% of itself, and typically moves a centre by 0.1 eV, or by 0.3 for an early metal's d and 0.7 for a metal's p."}, "notes": ["Our DFT code projects the states on free atoms' orbitals, made orthogonal by Löwdin's method, and our own script averages over energy, so counts and shares are approximate.", "A shell's centre is the mean energy of the middle 80% of its filled states, over all its element's atoms, and its marks are the means around their 10% and 90% points. Its count includes its share of the bonds, so a formally empty shell has one too.", "Energies are from the Fermi level, and states are counted down to −12 eV, or −17 for K 3p, U 6d, V 3d and Se 4p. A shell may have gaps between its marks, so its centre is a mean and needn't be a level. Weight in a distant band can pull a mark far out, and the centre too.", "In reality the 5f states of U are much changed by spin–orbit coupling and by correlation, which are left out, so their figures are only a rough guide.", "Densities of states are of both spins, and are converged to about 5%, except beside narrow peaks and in dips. Those at the Fermi level are averaged over about 0.1 eV, so beside a steep edge they take in its tail.", "The empty d shell of K isn't projected on, though those of Ca, Sr and Ba are. So the other atoms' figures take in part of that weight, and can read up to about a fifth higher than they would beside one of those three.", "The rest of the states lies in shells that aren't named, such as most elements' outer s, or in no orbital, as between the atoms. Most metals' empty p shells aren't projected on, so their neighbours' counts and shares take in part of that weight.", "The d shell of U is wide enough to take in part of the neighbours' states, so its weight in the filled states and at the Fermi level can be too high.", "These states are calculated without spin–orbit coupling, which would split Se 4p.", "The remaining notes are on the crystal's structure and ground state.", "A partly filled 5f shell has several states in r²SCAN, and a calculation can end in one that is up to 0.1 eV per atom above the lowest, with another gap and another ranking of the magnetic orders.", "The ground state's moments on uranium are the spins alone, without the orbital moments that spin–orbit coupling brings. The real moments on uranium, and their order, may be quite different, or they may vanish.", "r²SCAN puts the filled 5f levels of uranium too high and the empty ones too low, which can close a gap, and then makes its magnetic order unreliable.", "Without a U, r²SCAN+rVV10 can turn an insulating sulfide or selenide with moments into a metal, as r²SCAN did GaV₄S₈ in our tests, though most such metals had no gap in HSE06 either.", "r²SCAN+rVV10 can give a metal moments that are too large, or that the real one lacks, and can choose the wrong order."], "caution": "The crystal's structure or ground state is in some doubt; see the notes after the results.", "structure": {"cell": {"a": 8.217, "c": 23.078}, "sites": [["K", "9d", 0.5, 0, 0.5], ["U", "9e", 0.5, 0, 0], ["V", "3a", 0, 0, 0], ["Se", "6c", 0, 0, 0.2626], ["Se", "18h", 0.1596, 0.8404, 0.0659]], "relaxed_in": "r²SCAN+rVV10", "starting_structure": "a calculated one from the Alexandria database"}, "values": {"filled_shells": {"K 3p": {"electrons_per_atom": 6.0, "centre_eV": -14.66, "lower_mark_eV": -14.8, "upper_mark_eV": -14.4}, "U 6d": {"electrons_per_atom": 2.2, "centre_eV": null, "lower_mark_eV": null, "upper_mark_eV": -2.1}, "U 5f": {"electrons_per_atom": 3.0, "centre_eV": -0.82, "lower_mark_eV": -2.6, "upper_mark_eV": -0.3}, "V 3d": {"electrons_per_atom": 3.7, "centre_eV": -1.25, "lower_mark_eV": -3.3, "upper_mark_eV": -0.5}, "Se 4p": {"electrons_per_atom": 4.6, "centre_eV": -3.06, "lower_mark_eV": -4.3, "upper_mark_eV": -2.0}}, "states_at_the_fermi_level_per_eV_per_atom": 0.24, "mean_states_per_eV_per_atom_in_ranges_from_the_fermi_level": {"−1.5 to 0 eV": 0.44, "−0.3 to 0 eV": 0.32, "0 to 0.3 eV": 0.22, "0 to 1.5 eV": 0.6}, "shares_at_the_fermi_level_percent": {"U 5f": 67, "U 6d": 14, "Se 4p": 11, "V 3d": 5, "the rest": 3}, "states_at_the_fermi_level_per_eV_per_atom_of_its_element": {"U 6d": 0.17, "U 5f": 0.81, "V 3d": 0.2, "Se 4p": 0.051}}, "ground_state": {"method": "r²SCAN+rVV10", "program": "our DFT code", "energy_above_hull_meV_per_atom": 24, "magnetic_order": "ferromagnetic", "kind_of_order_is_decided_in_this_method": false}, "notes_on_the_results": {"notes": ["Part of U 6d lies far down, among the s bands, which pull its lower mark down to −13.1 eV, and can pull its centre too, which comes out at −4.64 eV, so neither is given as a value.", "Within 1.5 eV of the Fermi level the density of states, per eV and atom and averaged over about 0.1 eV, is highest (1.55) at −0.55 eV. It stays above half of that from −0.72 to −0.33 eV. Unaveraged, it is under 0.002, as in a gap or a very light band, from about −1.67 to −0.82 eV.", "The remaining notes are on the crystal's structure and ground state.", "The magnetic order is undecided, since the lowest states are too close to rank with confidence."]}, "run_times": {"this_property": ["Our DFT code, r²SCAN+rVV10 single point with density of states (15 atoms, 6×6×6 k-mesh, 10×10×10 k-mesh for the density of states, spin-polarised): 4.6 min on 16 vCPUs (Intel Xeon)."]}}